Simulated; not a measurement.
{"material": "amorphous As₈Te₆₀S₃₂", "nominal_atomic_percent": {"As": 8.0, "S": 32.0, "Te": 60.0}, "how_its_cells_were_made": "A learned potential (a NEP) cooled 6 melts of about 100 atoms (starting temperature 1200 K) at 0.7 K/ps, under 0.3 GPa, and another, PET-MAD, annealed them. VASP, in r²SCAN+rVV10 without spin, then relaxed each glass's atoms and volume at 0 K. The melts were cooled under a load, which was chosen to bring six trial glasses near their measured densities. So fast a quench leaves more disorder than a real glass has, and the composition may really crystallise or unmix.", "cell": "Number 5 of 6. One cell's values scatter about the glass's.", "atoms_in_the_cell": {"As": 8, "S": 32, "Te": 60}, "structure": {"method": "A learned potential's quench, last relaxed in r²SCAN+rVV10 by our DFT code.", "cubic_cell_side_angstrom": 14.744, "positions_angstrom": {"As": [[6.17, 0.73, 12.93], [6.62, 6.82, 2.36], [6.32, 13.41, 10.3], [5.95, 8.98, 11.39], [12.42, 0.07, 0.01], [3.98, 0.1, 5.58], [1.09, 13.53, 6.31], [9.46, 8.65, 2.04]], "S": [[9.56, 8.07, 7.49], [7.72, 7.8, 10.66], [11.77, 11.33, 13.63], [13.43, 11.66, 7.29], [14.23, 14.45, 13.44], [4.79, 7.16, 12.23], [12.59, 2.34, 0.13], [6.01, 13.77, 5.5], [0.73, 0.83, 5.23], [14.37, 1.92, 6.56], [7.41, 11.57, 9.65], [8.08, 9.37, 7.05], [2.68, 13.07, 4.79], [8.8, 6.73, 3.05], [13.49, 14.24, 2.0], [5.81, 8.28, 4.06], [12.76, 12.32, 1.95], [6.96, 10.84, 2.22], [7.08, 9.87, 4.04], [10.72, 7.78, 0.38], [0.7, 7.49, 6.18], [13.76, 6.5, 1.2], [2.9, 9.43, 3.1], [7.42, 2.13, 11.55], [10.37, 10.73, 12.26], [3.59, 14.63, 7.71], [7.27, 13.58, 12.35], [3.46, 6.85, 8.52], [4.35, 12.29, 10.83], [14.16, 12.17, 5.44], [7.33, 0.75, 0.15], [5.89, 4.94, 3.24]], "Te": [[8.02, 1.02, 7.21], [10.42, 0.46, 12.02], [0.25, 11.26, 11.17], [9.75, 1.48, 3.26], [1.05, 2.78, 8.56], [11.39, 0.35, 5.31], [7.82, 5.48, 13.84], [10.34, 12.42, 2.3], [3.6, 13.4, 12.85], [12.84, 9.28, 14.68], [12.39, 13.78, 8.03], [11.26, 9.38, 3.87], [5.96, 8.22, 7.87], [4.57, 2.25, 8.99], [10.68, 3.19, 11.87], [12.83, 5.26, 8.63], [5.87, 3.91, 10.99], [14.71, 6.96, 3.64], [9.04, 4.6, 8.99], [2.77, 0.11, 1.14], [0.8, 10.65, 14.59], [11.18, 6.49, 10.66], [3.85, 3.4, 13.04], [13.46, 7.96, 11.77], [4.32, 10.61, 14.32], [14.56, 4.34, 4.95], [2.29, 10.48, 7.57], [6.91, 9.66, 13.79], [2.13, 9.45, 10.24], [1.89, 4.92, 11.18], [9.14, 7.72, 12.75], [10.36, 2.34, 7.73], [10.07, 4.01, 14.51], [8.91, 5.88, 6.5], [0.91, 5.77, 14.69], [13.36, 2.66, 9.97], [2.81, 7.07, 2.56], [10.13, 12.61, 5.02], [6.53, 14.47, 3.25], [2.66, 3.99, 5.56], [1.9, 3.02, 0.76], [13.54, 3.03, 2.39], [2.97, 6.82, 6.2], [6.75, 2.92, 1.17], [14.46, 4.05, 12.61], [4.23, 2.03, 2.41], [0.78, 10.45, 2.63], [0.17, 6.98, 9.5], [4.95, 10.84, 7.72], [2.93, 8.36, 13.34], [2.48, 0.87, 11.47], [1.11, 13.59, 9.91], [9.68, 12.68, 8.82], [7.29, 2.81, 5.23], [13.11, 14.42, 11.2], [11.06, 3.88, 3.37], [5.04, 12.39, 2.11], [12.05, 7.05, 4.99], [11.04, 10.55, 9.91], [5.35, 4.07, 6.98]]}}, "density": {"method": "The volume that VASP's r²SCAN+rVV10 gave after the learned potential's quench.", "known_error": "It was about 4% under the measured density in 32 chalcogenide glasses and films.", "g_per_cm3": 4.81}, "thermal_conductivity": {"method": "Calculated by the harmonic theory of Allen and Feldman, in r²SCAN+rVV10 without spin, by our plane-wave PAW DFT code. That relaxed the cell's atoms again at its volume, to 0.003 eV/Å, and found its force constants by perturbation theory, at 300 eV and Γ. They were interpolated to 4×4×4 wavevectors. The long-ranged forces of the Born charges are left out in this cell, where the filled and empty levels at that k-point, which may be a defect's, lie within 0.5 eV, and the levels there are smeared by 0.05 eV. A mode's diffusivity sums its couplings to the others by the heat flux, and we gave that sum's delta function a Gaussian's standard deviation of 0.33 meV, which is four spacings of the lower half of the modes. The modes have Bose–Einstein statistics, and the structure is frozen at every temperature. Anharmonicity, the long free paths of sound waves, any electrons' heat and a film's interfaces are left out.", "known_error": "It usually reads low, and it failed its check on changes. For about 35 chalcogenide glasses and films at room temperature, it gave a median of about 0.75 of the measured value, and 0.6 to 1.15 for eight in ten. Most bulk selenides read about 0.7, as did Ge₂Sb₂Te₅, the best-measured film, while one laboratory's films and two Te-rich glasses mostly read high. It followed the changes among bulk Ge–Ga–Se glasses, but among like tellurides it did worse than assuming none. Other temperatures are unchecked, and many such glasses soften or crystallise below 600 K.", "at_300_k_w_per_m_k": 0.137, "along_x_y_and_z_at_300_k_w_per_m_k": [0.146, 0.128, 0.138], "by_temperature_w_per_m_k": {"100 K": 0.128, "150 K": 0.133, "200 K": 0.136, "250 K": 0.137, "300 K": 0.137, "400 K": 0.138, "500 K": 0.138, "600 K": 0.138}}, "run_times": ["r²SCAN+rVV10 relaxation, perturbation theory and Allen–Feldman sums in our DFT code (100 atoms): 838 s on 16 vCPUs (AMD EPYC)."]}